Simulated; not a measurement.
{"formula": "Sr2Cu2O5", "space_group": "Pbam", "property": "electron–phonon coupling and superconductivity", "method": {"name": "An attempt at harmonic phonons and their coupling to the electrons by linear response in r²SCAN, without spin–orbit coupling, and then at the isotropic Eliashberg equations, with an assumed μ* of 0.13, the conventional value (arXiv:cond-mat/9604124), which we take at the phonons' root mean square energy", "program": "dft"}, "notes": ["The DFT code relaxed the crystal again in r²SCAN, where its volume is the same. Linear response gave its harmonic phonons and their coupling to the electrons, on a mesh that stands for a supercell 13 Å wide. The electrons' smearing of 0.4 eV, with which the phonons were calculated, can hide a weak charge-density wave. For the sums over the Fermi surface, the phonons and their coupling were interpolated onto a much denser mesh."], "caution": "Some of these results are doubtful; see the notes after them.", "structure": {"cell": {"a": 5.481, "b": 10.898, "c": 3.695}, "sites": [["Sr", "4g", 0.2168, 0.1348, 0], ["Cu", "4h", 0.2436, 0.3783, 0.5], ["O", "2b", 0, 0, 0.5], ["O", "4g", 0.2022, 0.4027, 0], ["O", "4h", 0.0105, 0.732, 0.5]], "relaxed_in": "r²SCAN", "starting_structure": "a calculated one from the Materials Project"}, "values": {"electron_phonon_coupling_lambda": null, "superconducting_temperature_K": null}, "ground_state": {"method": "r²SCAN", "program": "dft", "energy_above_hull_meV_per_atom": 55, "magnetic_order": "none"}, "notes_on_the_results": {"notes": ["No value is given. It is a semimetal or a poor metal, with a plasma energy of 1.4 eV in r²SCAN, whose few carriers depend too much on the functional and the mesh.", "The run's numbers follow all the same. They may be far off.", "Coupling: λ = 0.19, with 0.18 states per eV per atom at r²SCAN's Fermi level. The density of states is averaged over much less than 0.1 eV, and a mean over that range differs from it. The phonons that couple have a logarithmic mean of 27.6 meV and a root mean square of 37.9 meV, so λ⟨ω²⟩ = 269 meV². That product goes inversely as the mass of the atoms that move, so it weighs light atoms most, and compares the strength of scattering only between crystals of like masses. The highest phonon is 74.2 meV.", "Phonons under 28.9 meV give half of λ. By wavevector, the 26% of the zone that couples most strongly gives half. The three lowest of the 54 branches give 6%. By the atoms that move, Sr gives 0.04, Cu gives 0.05 and O gives 0.10.", "Transition: the isotropic Eliashberg equations give none down to 0.1 K with an assumed repulsion of μ* = 0.13, or even 0.10.", "The coupling makes the electrons 1 + λ = 1.19 times as heavy, and with that their heat capacity over the temperature is γ = 4.61 mJ/(mol K²) per formula unit. The bands alone give a plasma energy of E = 1.4 eV and a Fermi speed of v = 0.22 × 10⁶ m/s, in the mean over directions. With no isotropic transition, no gap, penetration depth or coherence length is given.", "With an eighth of the points on the mesh for the Fermi surface, λ comes out 2% lower. The full mesh's density of states is within 3% of the converged one. The phonons' own mesh wasn't refined. At q = (0, 0.5, 0), q = (0, 0.5, 0.5), q = (0.5, 0.5, 0) and q = (0.5, 0.5, 0.5) in the reciprocal axes of the cell that is given, where a distortion would double the primitive cell, the phonons are merely interpolated, so an instability there could be missed.", "The remaining notes are on the crystal's structure and ground state.", "Learned potentials relaxed some other structures of this formula and put them higher, and DFT didn't calculate them, so one may still be lower.", "By the formula's charges, there are holes on its Cu or its anions, which r²SCAN may spread too far. So the real crystal may have moments or a gap, as most other salts with such holes do in our calculations."], "on_the_method": {"known_error": "In our tests on 39 superconductors it gave 0.3 to 5.5 times the measured transition temperature, and typically 1.3 times, on 20 its λ was typically 1.5 times the value inferred from experiment, and a few metals that hardly superconduct, or don't, got transitions of up to 12 K. Those runs had passed the checks that this one failed."}}, "run_times": {"this_property": ["r²SCAN single point (18 atoms, 48 k-points): 12 s on 4 vCPUs (AMD EPYC).", "r²SCAN single point (18 atoms, 420 k-points): 13 s on 16 vCPUs (AMD EPYC).", "r²SCAN relaxation (18 atoms, 180 k-points, 2 steps): 10 s on 16 vCPUs (AMD EPYC).", "r²SCAN DFPT electron–phonon coupling with its ground state, Boltzmann resistivity and Eliashberg equations (18 atoms, 216 k-points, 8-point q-mesh, 4,096-point fine k- and q-mesh): 5.0 h on 60 vCPUs (Intel Xeon).", "Together these used 303 vCPU-hours."]}}